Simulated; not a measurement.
{"formula": "TeO2", "space_group": "Fdd2", "property": "electronic permittivity and Born charges", "method": {"name": "HSE06 perturbation theory, with the ions held, on the structure from r²SCAN", "program": "dft", "known_error": "In our tests of HSE06 on 19 crystals without moments, the electronic permittivity was typically 2% from the measured one, and at worst 35% too low."}, "notes": ["The indices and the reflectance, at normal incidence, hold well below the gap and above the vibrations, and the polarisability is by Clausius and Mossotti's relation. A single permittivity is a mean over directions, and the single index and the reflectance follow from the mean electronic permittivity. The principal indices are listed lowest first, and the birefringence is their spread.", "Tensors have x along a and y in the plane of a and b, and a Born tensor is that of the atom at its site's listed position, with a row for each direction of the field.", "The structure's stability wasn't tested in HSE06.", "The values leave out spin–orbit coupling.", "The remaining notes are on the crystal's structure and ground state.", "The gap in r²SCAN is typically 20 to 30% too narrow, by our tests."], "values": {"electronic_permittivity": 4.21, "refractive_index": 2.05, "principal_refractive_indices": [1.802, 2.099, 2.231], "birefringence": 0.429, "reflectance_below_the_gap": 0.119, "electronic_polarisability_Å3_per_formula_unit": 5.91, "electronic_permittivity_tensor": [[4.41, 0, 0], [0, 4.98, 0], [0, 0, 3.25]], "born_charges_e": [{"site": "Te", "mean": 4.51, "tensor": [[4.7, 1.81, 0], [0.18, 6.12, 0], [0, 0, 2.72]]}, {"site": "O", "mean": -2.26, "tensor": [[-2.35, -1.3, -0.77], [-1.35, -3.06, -0.52], [-0.59, -0.41, -1.36]]}]}, "measured": ["Measured on TeO2 (alpha, tetragonal paratellurite, P41212): electronic permittivity 5.38 (single crystal, along c, 300 K, FT-IR reflectance).", "Measured on TeO2 (phase not stated): refractive index 2.26 (at 633 nm, circularly polarised light).", "Measured on TeO2 (phase not stated): refractive index 2.35 (visible).", "Measured on TeO2 (paratellurite, P41212): refractive index 2.41 (single crystal).", "Measured on TeO2 (tellurite, Pbca): size of the birefringence 0.35 (single crystal, at 671 nm)."], "structure": {"cell": {"a": 8.207, "b": 10.389, "c": 4.496}, "sites": [["Te", "8a", 0, 0, 0], ["O", "16b", 0.1015, 0.1879, 0.9641]], "relaxed_in": "r²SCAN", "starting_structure": "a calculated one from the Alexandria database"}, "ground_state": {"method": "r²SCAN", "program": "dft", "energy_above_hull_meV_per_atom": 15, "magnetic_order": "none"}, "notes_on_the_results": {"notes": ["The remaining notes are on the crystal's structure and ground state.", "The crystal lies 15 meV per atom above another structure of this formula, a measured one (COD 1520934) in space group P2_12_12_1.", "Another structure of this formula, a measured one (COD 1530871) in space group P4_32_12, lies 14 meV per atom below the crystal."]}, "run_times": {"this_property": ["HSE06 single point (6 atoms, 32 k-points): 6 s on 16 vCPUs (AMD EPYC).", "HSE06 DFPT permittivity and Born charges with their ground state (6 atoms, 32 k-points, 64-point k-mesh for the field's response in a reduced basis, 384-point k-mesh for the sum of the electric susceptibility, 3×3×3 k-mesh for the exact exchange in that response): 8.1 min on 16 vCPUs (AMD EPYC).", "Together these used 2.2 vCPU-hours."]}}